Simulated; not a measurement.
{"formula": "Sr2AgUS5", "space_group": "Cmc2_1", "property": "refractive index and optical absorption", "method": {"name": "r²SCAN+rVV10 by independent particles, moved to HSE06's gap, without excitons, local fields, phonons or spin–orbit coupling", "program": "dft", "known_error": "We have no test on magnets, and in our tests on 54 other crystals with direct gaps over 1.2 eV, it missed the refractive index measured below the gap by 3% on average."}, "notes": ["Spin–orbit coupling, which is left out, splits a partly filled f shell, and may change the gap and this spectrum markedly.", "The onsets share the error of HSE06's gap. We have no test on such magnets, and in our tests on four magnetic dioxides of actinides HSE06 missed the measured gap by 0.3 eV on average.", "The remaining notes are on the crystal's structure and ground state.", "A partly filled 5f shell has several states in r²SCAN, and a calculation can end in one that is up to 0.1 eV per atom above the lowest, with another gap and another ranking of the magnetic orders.", "The ground state's moments on uranium are the spins alone, without the orbital moments that spin–orbit coupling brings. The real moments on uranium, and their order, may be quite different, or they may vanish.", "r²SCAN puts the filled 5f levels of uranium too high and the empty ones too low, so the real gap may be much wider than r²SCAN's.", "With spin–orbit coupling a gap in r²SCAN+rVV10 is usually too narrow, so it needn't be nearer the real one than the gap without.", "r²SCAN+rVV10 can choose the wrong magnetic order, or give one to a crystal that really has none."], "caution": "Some of these results are doubtful; see the notes after them.", "values": {"refractive_index_at_long_wavelengths": 2.53, "electronic_permittivity": 6.41, "refractive_index_at_589_nm": 2.83, "refractive_index_at_589_nm_by_polarisation": {"along a": 2.84, "along b": 3.02, "along c": 2.62}, "birefringence_at_long_wavelengths": 0.249, "birefringence_at_589_nm": 0.399, "abbe_number": null, "onset_of_direct_absorption_at_1_per_μm_eV": 1.52, "onset_above_band_gap_eV": 0.14, "onset_of_direct_absorption_at_10_per_μm_eV": 2.51, "direct_absorption_at_589_nm_per_μm": 3.2, "efficiency_of_an_ideal_solar_cell_0.5_μm_thick_by_direct_absorption_percent": 24.7}, "structure": {"cell": {"a": 4.081, "b": 17.143, "c": 12.458}, "sites": [["Ag", "4a", 0, 0.0571, 0], ["Sr", "4a", 0, 0.381, 0.1314], ["Sr", "4a", 0, 0.4017, 0.7665], ["U", "4a", 0, 0.2897, 0.4261], ["S", "4a", 0, 0.0033, 0.6778], ["S", "4a", 0, 0.1395, 0.4426], ["S", "4a", 0, 0.205, 0.0666], ["S", "4a", 0, 0.2207, 0.7847], ["S", "4a", 0, 0.4337, 0.3849]], "relaxed_in": "r²SCAN+rVV10", "starting_structure": "a calculated one from the Alexandria database"}, "ground_state": {"method": "r²SCAN+rVV10", "program": "dft", "energy_above_hull_meV_per_atom": 13, "magnetic_order": "antiferromagnetic"}, "notes_on_the_results": {"notes": ["Every transition is moved up by 0.92 eV, which makes the least direct gap 1.48 eV, as in HSE06. The band gap in HSE06 is 1.38 eV, and without phonons nothing is absorbed between the two.", "The transition across r²SCAN+rVV10's least direct gap is forbidden or nearly so: its Kane energy 2|p|²/m is under 0.01 eV. No transition at that point up to 3.0 eV higher has a mean Kane energy of 1 eV.", "Some polarisation reaches 1 per μm at 1.50 eV, and at 1.85 eV all of them do, a spread of 0.35 eV. By axis, it is first reached at 1.85 eV along a, 1.50 eV along b and 1.77 eV along c. In between, the strongest absorption falls back to 1.4 per μm, at 1.68 eV.", "Up to 8 eV, the mean ε₂, smoothed by 0.1 eV, has peaks of 4.4 at 3.6 eV and 5.7 at 5.0 eV.", "Light of 589 nm lies above the direct gap, so the index there is the real part of a complex one, which we haven't tested and which can change fast with the wavelength. The mean index rises by 0.1899 from 656 to 486 nm, for an Abbe number of 9.6, which doesn't count, since the crystal absorbs at or near those wavelengths.", "Sunlight (AM1.5G) offers 33.7 mA/cm² above the band gap of 1.38 eV, of which a film 500 nm thick on a mirror, with no reflection at its front, absorbs 25.0 by direct transitions. With only the radiative loss of a perfect absorber with that gap, a film's efficiency would be 24.7%. That is as uncertain as the absorption near the edge.", "The shift exceeds the gap that it corrects, so the strength of the absorption near the edge is uncertain. Where that absorption is strong, the index is uncertain too, even at long wavelengths. In a magnet one shift for all transitions is crude, and those within an ion's own shell, which colour many such crystals, are missing. With uranium, spin–orbit coupling could lower the edge by anything from almost nothing to about 1.2 eV, and no value from this spectrum is corrected for that. If p, d or f levels of uranium form a band edge, spin–orbit coupling mixes them, which can brighten a weak or forbidden transition, though not one that parity forbids, and can shrink the spread between polarisations. r²SCAN+rVV10 misplaces the f levels of uranium, so the transitions from or to them are unreliable.", "The remaining notes are on the crystal's structure and ground state.", "The ground state's band edges weren't searched for again with spin–orbit coupling, so its gap with that may be too wide."]}, "run_times": {"this_property": ["HSE06 single point with band energies, 2 runs (36 atoms, 8 k-points, bands at 8 k-points, spin-polarised): 29 to 31 min each on 32 vCPUs (Intel Xeon).", "PBEsol+U single point, 2 runs (36 atoms, 4 k-points, spin-polarised): 73 s to 2.5 min each on 4 vCPUs (Intel Xeon).", "PBEsol+U search for the lowest filling of the orbitals (36 atoms, 4 k-points, spin-polarised, light settings): 1.8 min on 4 vCPUs (Intel Xeon).", "r²SCAN+rVV10 single point with independent-particle optics, 2 runs (36 atoms, 72 k-points, spin-polarised): 7.2 min (1 k-point for the optics, 141 empty bands) and 2.3 h (247 empty bands, k·p interpolation between the k-points) on 16 vCPUs (Intel Xeon).", "Together these used 72 vCPU-hours."]}}